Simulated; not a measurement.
{"formula": "Y6Bi5Sb", "space_group": "C2/m", "property": "Bader charges", "method": {"name": "r²SCAN+rVV10, with Bader's analysis of the density", "program": "our DFT code", "known_error": "In our tests on over 100 crystals, our DFT code's and VASP's mean charges of an element differed by 0.01 e in the median, and by about 0.3 e at most, in perchlorates, where our DFT code's match a calculation with all the electrons."}, "notes": ["A Bader charge is not an oxidation state: in a salt it's usually smaller, and in an alloy it also counts how the atoms share the space.", "Our own script averages the atoms' charges, and gives any maximum of the density on a bond between two like atoms of a non-metal or metalloid to those atoms.", "Electrons between the atoms, as in an electride, count as an atom's unless the density has a maximum there.", "The values leave out spin–orbit coupling."], "structure": {"cell": {"a": 7.683, "b": 13.305, "c": 7.687, "beta": 109.45}, "sites": [["Y", "4i", 0.253, 0, 0.7489], ["Y", "8j", 0.2476, 0.335, 0.7479], ["Bi", "2a", 0, 0, 0], ["Bi", "4g", 0, 0.3322, 0], ["Bi", "4h", 0, 0.1665, 0.5], ["Sb", "2d", 0, 0.5, 0.5]], "relaxed_in": "r²SCAN+rVV10", "starting_structure": "a calculated one from the Alexandria database"}, "values": {"mean_charges_e": {"Y": 1.71, "Bi": -1.7, "Sb": -1.79}, "mean_basin_volumes_Å3": {"Y": 17.3, "Bi": 44.6, "Sb": 43.5}}, "ground_state": {"method": "r²SCAN+rVV10", "program": "our DFT code", "energy_above_hull_meV_per_atom": 0, "magnetic_order": "none"}, "notes_on_the_results": {"notes": ["The remaining notes are on the crystal's structure and ground state.", "Spin–orbit coupling takes the ground state's density of states at the Fermi level from 0.12 to 0.15 per eV per atom."]}, "run_times": {"this_property": ["Our DFT code, r²SCAN+rVV10 single point with Bader charges (12 atoms, 256 k-points): 18 s on 16 vCPUs (AMD EPYC)."]}}